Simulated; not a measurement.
{"material": "amorphous La₄₆Si₃₅Ti₁₉ oxide", "nominal_atomic_percent": {"La": 16.61, "O": 63.9, "Si": 12.64, "Ti": 6.86}, "how_its_cells_were_made": "The learned potential PET-MAD-S 1.6 cooled 6 melts of about 99 atoms (starting temperature 3700 to 4000 K) at 80 to 88 K/ps, with its pressure corrected to DFT's, to 45% of their starting temperature, and then to 300 K in a few ps. VASP, in r²SCAN+rVV10 without spin, then relaxed each glass's atoms and volume at 0 K. Springs kept the hot anions from pairing. So fast a quench leaves more disorder than a real glass has, and the composition may really crystallise or unmix.", "cell": "Number 2 of 6. One cell's values scatter about the glass's.", "atoms_in_the_cell": {"La": 16, "O": 64, "Si": 13, "Ti": 7}, "structure": {"method": "A learned potential's quench, last relaxed in r²SCAN+rVV10 by our DFT code.", "cubic_cell_side_angstrom": 11.142, "positions_angstrom": {"La": [[8.79, 5.52, 8.33], [2.03, 7.51, 0.02], [7.81, 8.82, 2.87], [1.21, 0.34, 7.21], [11.08, 0.13, 1.49], [4.46, 9.83, 8.78], [1.97, 4.81, 8.2], [1.95, 4.91, 3.77], [5.02, 2.67, 7.36], [2.91, 9.69, 4.19], [5.0, 6.54, 6.16], [8.52, 10.6, 9.79], [0.35, 4.18, 0.46], [9.58, 9.3, 5.89], [5.78, 2.98, 3.85], [7.83, 3.05, 11.01]], "O": [[2.71, 9.59, 6.7], [6.15, 7.97, 0.97], [10.68, 4.68, 3.6], [5.22, 4.81, 2.35], [3.69, 6.5, 4.16], [1.01, 2.37, 9.78], [4.48, 5.18, 8.23], [9.71, 3.86, 9.83], [2.86, 3.93, 1.52], [4.83, 10.99, 4.73], [5.32, 0.37, 7.47], [3.24, 2.43, 3.76], [2.58, 8.24, 8.95], [9.18, 8.03, 7.9], [1.04, 4.92, 5.95], [8.01, 5.01, 3.9], [10.5, 0.35, 8.57], [5.01, 4.38, 10.89], [3.97, 9.29, 11.07], [0.43, 8.76, 4.15], [4.14, 8.55, 2.46], [2.39, 0.02, 2.29], [7.23, 5.96, 6.42], [8.91, 9.59, 0.76], [1.73, 0.38, 4.91], [7.91, 10.65, 7.35], [10.87, 6.45, 0.26], [2.59, 6.89, 6.74], [4.97, 4.11, 5.56], [4.96, 1.79, 1.88], [0.99, 2.16, 1.71], [7.14, 1.57, 5.82], [8.27, 7.12, 10.71], [5.82, 10.35, 1.74], [9.07, 2.67, 3.99], [9.78, 7.6, 2.38], [9.47, 5.04, 6.06], [5.86, 6.68, 9.78], [8.79, 7.44, 4.86], [2.77, 2.19, 6.42], [6.78, 0.95, 0.01], [9.02, 3.96, 1.62], [7.29, 1.18, 2.65], [2.65, 0.37, 8.96], [11.09, 6.37, 8.57], [9.57, 0.78, 5.88], [1.27, 6.74, 2.54], [6.22, 7.24, 3.8], [3.42, 2.91, 9.0], [7.6, 10.29, 4.71], [6.63, 9.15, 9.82], [0.49, 8.91, 1.41], [10.69, 8.73, 9.95], [3.86, 6.37, 1.07], [3.12, 1.46, 0.08], [9.68, 10.92, 3.3], [9.64, 1.43, 10.81], [5.49, 8.93, 6.61], [8.44, 1.97, 8.23], [10.99, 2.97, 7.41], [0.49, 8.69, 7.41], [0.84, 2.71, 4.65], [1.95, 5.32, 10.38], [6.79, 4.28, 9.11]], "Si": [[0.22, 7.95, 2.77], [8.28, 1.04, 6.9], [2.57, 1.78, 9.77], [2.23, 1.91, 4.92], [2.12, 8.25, 7.4], [6.17, 0.79, 1.51], [5.46, 5.13, 9.5], [8.34, 5.93, 5.24], [10.67, 7.91, 8.54], [4.92, 9.13, 1.17], [9.23, 4.1, 3.21], [4.15, 4.78, 1.07], [6.78, 7.75, 10.58]], "Ti": [[6.01, 10.55, 5.98], [10.32, 2.11, 9.11], [8.56, 0.85, 4.13], [2.8, 1.71, 1.87], [9.88, 7.9, 0.42], [4.84, 6.74, 2.84], [10.89, 3.77, 5.75]]}}, "density": {"method": "The volume that VASP's r²SCAN+rVV10 gave after the learned potential's quench.", "known_error": "It was 4% from the measured density (root mean square) in 45 oxide glasses and dense films.", "g_per_cm3": 4.74}, "thermal_conductivity": {"method": "Calculated by the harmonic theory of Allen and Feldman, in r²SCAN+rVV10 without spin, by our plane-wave PAW DFT code. That relaxed the cell's atoms again at its volume, to 0.003 eV/Å, and found its force constants by perturbation theory, at 500 eV and Γ. They were interpolated to 4×4×4 wavevectors, with the long-ranged forces of the Born charges. A mode's diffusivity sums its couplings to the others by the heat flux, and we gave that sum's delta function a Gaussian's standard deviation of 1.1 meV, which is four spacings of the lower half of the modes. The modes have Bose–Einstein statistics, and the structure is frozen at every temperature. Anharmonicity, the long free paths of sound waves, any electrons' heat and a film's interfaces are left out.", "known_error": "It usually reads low, and it failed its check on films. For about 55 bulk oxide glasses at room temperature, it gave a median 0.8 of the measured value, and 0.65 to 1.1 for eight in ten. About a quarter of those were measured as diffusivities, which we multiplied by our own heat capacities. For 19 oxide and nitride films the median was 0.8 too, but that range was 0.5 to 1.6, and it predicted the changes between one laboratory's films no better than assuming none. In–Zn and In–Ga–Zn oxides read 0.45 to 0.75, and no oxide of Hf or Zr could be checked. Other temperatures are nearly unchecked, and the cold values can be much lower still, as Si₃N₄'s was at 100 K.", "at_300_k_w_per_m_k": 0.661, "along_x_y_and_z_at_300_k_w_per_m_k": [0.656, 0.646, 0.681], "by_temperature_w_per_m_k": {"100 K": 0.367, "150 K": 0.482, "200 K": 0.563, "250 K": 0.62, "300 K": 0.661, "400 K": 0.715, "500 K": 0.746, "600 K": 0.766}}, "dielectric_response": {"method": "Perturbation theory in r²SCAN+rVV10 by our DFT code, on a shifted 2×2×2 mesh, with the ions' part from the harmonic modes at Γ. One soft mode can dominate that part in a cell.", "known_error": "These weren't themselves checked against measurements. In 356 oxide cells both constants were a median 2% above those of a method in VASP, whose static constant erred by about 25% against measured oxides. That one was 1.6 to 1.8 times too high for five of nine films with much La or Zr, and only 0.4 to 0.6 of the four highest measured constants, those of Nb₂O₅, SrTa₂O₆, LaLuO₃ and a bismuth borate.", "electronic_dielectric_constant": 3.69, "static_dielectric_constant": 18.0, "mean_born_charges_e": {"La": 4.16, "O": -2.2, "Si": 3.34, "Ti": 4.42}}, "run_times": ["r²SCAN+rVV10 relaxation, perturbation theory with a field and Allen–Feldman sums in our DFT code (100 atoms): 551 s on 16 vCPUs (Intel Xeon)."]}